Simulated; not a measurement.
{"formula": "HfIr4Zn2Sn", "space_group": "P4/mmm", "property": "Mössbauer parameters", "of": {"nucleus": "193Ir"}, "method": {"name": "r²SCAN", "program": "dft", "known_error": "These runs use's own PAW data, which differ from the ground state's."}, "notes": ["Spin–orbit coupling is left out, which can move the gradients at and beside Hf, Ir and Sn. In our tests it moved some heavy elements' by next to nothing, and Bi's in Bi₂Se₃ by over half."], "values": {"sites": {"Ir": {"isomer_shift_mm_per_s": -0.56, "quadrupole_splitting_mm_per_s": 2.38, "Vzz_1e21_V_per_m2": 15.4, "asymmetry": 0.13, "Vzz_axis": "along c"}}}, "structure": {"cell": {"a": 4.241, "c": 6.815}, "sites": [["Hf", "1a", 0, 0, 0], ["Ir", "4i", 0, 0.5, 0.2536], ["Zn", "1b", 0, 0, 0.5], ["Zn", "1c", 0.5, 0.5, 0], ["Sn", "1d", 0.5, 0.5, 0.5]], "relaxed_in": "r²SCAN", "starting_structure": "a calculated one from the Open Quantum Materials Database"}, "ground_state": {"method": "r²SCAN", "program": "dft", "energy_above_hull_meV_per_atom": 55, "magnetic_order": "none"}, "notes_on_the_results": {"notes": ["The parameters are for atoms at rest. Velocities are for the γ ray of 73 keV. The splitting has the sign of eQVzz, for the ground level's tabulated quadrupole moment Q of +751 mb (Stone, IAEA, INDC(NDS)-0833, 2021).", "By Löwdin's projections in the DFT code, Ir's d orbitals hold 8.28 electrons, and dxy + dx²−y² − (dxz + dyz)/2 − dz² is −0.08, with z along the axis of Vzz. These counts move charge from anions to cations, so they compare only between sites with like neighbours, and to about 0.03 electron. A positive imbalance makes Vzz more positive, but uneven p orbitals, which aren't counted, often outweigh it.", "The isomer shift is against Ir metal, from the density at the nucleus by a straight line that is fitted to the measured shifts of 7 sites. So few sites make the known error itself unsure, and five of them are complex ions, which we calculated in salts of our own choice."]}, "run_times": {"this_property": ["r²SCAN single point with electric field gradients (8 atoms, 3,136 k-points): 2.4 min on 4 vCPUs (Intel Xeon).", "r²SCAN single point with electric field gradients on a coarser k-mesh as a check (8 atoms, 1,452 k-points): 47 s on 4 vCPUs (Intel Xeon).", "r²SCAN single point (8 atoms, 720 k-points): 27 s on 4 vCPUs (AMD EPYC).", "Together these used 14 vCPU-minutes."]}}